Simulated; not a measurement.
{"formula": "TeO2", "space_group": "Fdd2", "property": "point defect", "of": {"defect": "Mn on Te's site"}, "method": {"name": "HSE06 supercell at one k-point, with the atoms held where r²SCAN left them after a search in PBEsol, and corrected for its size", "program": "VASP 6.6.1, with our DFT code for the band gap and the permittivities, and pydefect 0.10.1 for the correction", "known_error": "Twelve levels of V to Ni in five semiconductors, none an oxide or halide, lay 0.2 eV too near the valence band on average and up to 0.75."}, "notes": ["Charges from +3 to −3 were calculated, in a supercell of 54 atoms whose images lie 10.0 Å apart. There, at one mean-value k-point, away from Γ, VASP relaxed 42 defect structures with PBEsol, and then, with r²SCAN, the best at each charge that the defect held. A relaxation stops, often at its first step in the second functional, once it is predicted to gain under 4 meV more in the first or 8 meV in the second, and that gain is counted. One that runs out of steps may have up to 50 meV left. The size correction (after Kumagai and Oba) uses a static permittivity of 5 to 28 by axis.", "Only the nearest neighbours are listed, so longer bonds may be left out.", "The remaining notes are on the crystal's structure and ground state.", "The gap in r²SCAN is typically 20 to 30% too narrow, by our tests."], "caution": "Some of these results are doubtful; see the notes after them.", "structure": {"cell": {"a": 8.207, "b": 10.389, "c": 4.496}, "sites": [["Te", "8a", 0, 0, 0], ["O", "16b", 0.1015, 0.1879, 0.9641]], "relaxed_in": "r²SCAN", "starting_structure": "a calculated one from the Alexandria database"}, "values": {"host_band_gap_eV": 4.4, "stable_charges": [2, 1, 0, -1, -2], "transition_levels": [{"charges": "+2/+1", "above_valence_band_eV": 0.01, "below_conduction_band_eV": 4.39}, {"charges": "+1/0", "above_valence_band_eV": 0.33, "below_conduction_band_eV": 4.07}, {"charges": "0/-1", "above_valence_band_eV": 1.04, "below_conduction_band_eV": 3.36}, {"charges": "-1/-2", "above_valence_band_eV": 2.12, "below_conduction_band_eV": 2.28}]}, "ground_state": {"method": "r²SCAN", "program": "our DFT code", "energy_above_hull_meV_per_atom": 15, "magnetic_order": "none"}, "notes_on_the_results": {"notes": ["VASP then ran HSE06 on seven of the defect's structures and on the perfect cell, with the atoms held. Those are the states that were stable in r²SCAN or might become so, with any other spin that lay lowest in PBEsol but that neither of the two could hold, and the hybrid hasn't tested any other charge. The valence-band top is the perfect cell's highest level, moved by r²SCAN's step from its k-point to the true top, and the gap of 4.4 eV is HSE06's by our DFT code. These values leave out spin–orbit coupling, which narrows the ground state's gap by 0.04 eV.", "As the Fermi level rises through the gap, the defect's charge goes from +2 to +1, then 0, then −1, then −2. (+2/+1) lies 0.01 eV above the valence-band top and 4.39 eV below the conduction-band bottom. (+1/0) lies 0.33 eV above the valence-band top and 4.07 eV below the conduction-band bottom. (0/−1) lies 1.04 eV above the valence-band top and 3.36 eV below the conduction-band bottom. (−1/−2) lies 2.12 eV above the valence-band top and 2.28 eV below the conduction-band bottom.", "Counting from the valence-band top, the study from r²SCAN's energies, in the same gap, has (+3/+2) at 0.35 eV; (+2/+1) at 0.50 eV; (+1/0) at 0.90 eV; (0/−1) at 1.53 eV; (−1/−2) at 2.46 eV; (−2/−3) at 4.22 eV.", "At a charge of +2, with one unpaired electron and 75% of the atoms' spin on one Mn, it has 4 O at 1.61 to 1.73 Å, where Te had 4 O at 1.89 to 2.13 Å, and lies 0.6 Å off the site, and 2 O atoms have moved 0.6 to 0.8 Å towards the defect's site. At a charge of +1, with two unpaired electrons and 95% of the atoms' spin on one Mn, it has 4 O at 1.65 to 1.78 Å, where Te had 4 O at 1.89 to 2.13 Å, and lies 0.5 Å off the site. At a charge of 0, with three unpaired electrons and 93% of the atoms' spin on one Mn, it has 4 O at 1.71 to 1.87 Å, where Te had 4 O at 1.89 to 2.13 Å, and lies 0.4 Å off the site. At a charge of −1, with four unpaired electrons and 97% of the atoms' spin on one Mn, it has 4 O at 1.82 to 1.91 Å, where Te had 4 O at 1.89 to 2.13 Å, and lies 0.5 Å off the site. At a charge of −2, with five unpaired electrons and 96% of the atoms' spin on one Mn, it has 4 O at 2.02 Å, where Te had 4 O at 1.89 to 2.13 Å, and lies 0.4 Å off the site.", "At a charge of +3, HSE06 leaves a force of 1.1 eV/Å, net of any in the perfect cell, on an atom of a localised state that misses being stable by 0.44 eV, so that state might gain up to some tenths of an eV by relaxing.", "At a charge of −3 at least one starting structure didn't settle, or rearranged the whole cell, and is left out. Where Mn has a partly filled d or f shell, its levels are less sure, since its structures and spins come from semilocal functionals, and a hybrid too can misplace such a shell. That near the valence-band top, and at so high a charge, (+2/+1) may not lie in the gap at all, given the error of the correction for the cell's size.", "In the study in r²SCAN, the last hole at a charge of +2 is bound hardly more deeply, if at all, than one that traps itself in the perfect crystal, which gains 0.46 eV with its self-interaction avoided. So it may belong or pass to the host, and that charge may not be stable. HSE06 often makes so wide a gap too narrow, by a few tenths of an eV or, in the widest, by over 2 eV, so levels may lie further from one edge or both than is given, and one just inside the true gap may be missed.", "The remaining notes are on the crystal's structure and ground state.", "The crystal lies 15 meV per atom above another structure of this formula, a measured one (COD 1520934) in space group P2_12_12_1.", "Another structure of this formula, a measured one (COD 1530871) in space group P4_32_12, lies 14 meV per atom below the crystal."]}, "run_times": {"this_property": ["Our DFT code, r²SCAN single point (6 atoms, 5×5×5 k-mesh): 5 s on 4 vCPUs (AMD EPYC).", "Our DFT code, HSE06 single point with band energies (6 atoms, 75 k-points, bands at 3 k-points): 23 s on 16 vCPUs (AMD EPYC).", "Our DFT code, r²SCAN single point with band energies (6 atoms, 7×7×7 k-mesh, bands at 4 k-points): 8 s on 4 vCPUs (AMD EPYC).", "Our DFT code, r²SCAN DFPT Γ-point phonons, permittivity and Born charges with their ground state (6 atoms, 5×5×5 k-mesh, further k-points of its own for the field's response): 11 s on 16 vCPUs (AMD EPYC).", "pydefect, finite-size charge corrections, 49 runs: 1 to 3 s each on 4 vCPUs, summing to 1.8 min.", "Its runs, timed or not, include those on the perfect crystal, and the semilocal search for the defect's structures."]}}